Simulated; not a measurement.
{"formula": "Co3B7O13I", "space_group": "R3c", "property": "altermagnetism and spin splitting", "method": {"name": "r²SCAN+U (U = 2.3 eV on Co)", "program": "dft", "known_error": "Its classing of a given order agreed with a second analysis for all 137 antiferromagnets in our tests, and r²SCAN overstated the largest splitting by 40% in the one metal that we set against photoemission (Yang et al., arXiv:2405.12575)."}, "notes": ["These values belong to the calculated collinear order, which may well not be the real one, and another order would have others.", "The remaining notes are on the crystal's structure and ground state.", "In our tests on oxides, the gap in r²SCAN with a U missed measured ones by 0.5 eV on average, and was about as often too wide as too narrow.", "With spin–orbit coupling a gap in r²SCAN+U is usually too narrow, so it needn't be nearer the real one than the gap without.", "r²SCAN+U can choose the wrong magnetic order, or give one to a crystal that really has none.", "With a U, an order of the d orbitals can distort a crystal far more than it really does."], "caution": "The crystal's structure or ground state is in some doubt; see the notes after the results.", "values": {"is_altermagnet": true, "largest_spin_moment_within_a_sphere_μB": 2.58, "wave_type": "d", "mean_splitting_in_the_top_1_eV_of_filled_states_eV": 0.017, "mean_splitting_in_the_bottom_1_eV_of_empty_states_eV": 0.012, "largest_splitting_in_those_filled_states_eV": 0.092, "is_clearly_below_other_sorts_of_order": null, "best_other_order_less_best_altermagnet_meV_per_magnetic_atom": 2.6}, "structure": {"cell": {"a": 8.583, "c": 21.198}, "sites": [["Co", "18b", 0.0236, 0.5106, 0], ["B", "6a", 0, 0, 0.1014], ["B", "18b", 0.0026, 0.501, 0.2528], ["B", "18b", 0.1015, 0.2042, 0.4754], ["O", "6a", 0, 0, 0.4932], ["O", "18b", 0.0008, 0.1601, 0.6059], ["O", "18b", 0.0225, 0.2188, 0.9163], ["O", "18b", 0.0248, 0.4378, 0.6915], ["O", "18b", 0.0728, 0.3761, 0.134], ["I", "6a", 0, 0, 0.2573]], "relaxed_in": "r²SCAN+U (U = 2.3 eV on Co)", "starting_structure": "a measured one from the Crystallography Open Database"}, "ground_state": {"method": "r²SCAN+U", "program": "dft", "energy_above_hull_meV_per_atom": 0, "magnetic_order": "antiferromagnetic"}, "notes_on_the_results": {"notes": ["In the calculated order, spins are opposed in 2/3 of the Co–Co pairs at 3.99 Å and in 1/3 at 4.33 Å. The real crystal's pattern can be another.", "It is an altermagnet, of d-wave type. No translation or inversion takes one spin's atoms to the other's, but a glide reflection does. So the two spins' bands are split, with a sign that changes across two surfaces through Γ. Of the orders that were searched, the best that isn't an altermagnet lies 2.6 meV per Co higher. An order that alternates from cell to cell is no altermagnet. For each of the 5 distinct ways to double the cell, the one that is most like this order was also run, with no atom moved from this order's own relaxed structure. The lowest of those, which alternates across the (012) planes, lies 2.6 meV per Co higher. The energy that is given for the best other order counts the lowest of the doubled cells too.", "The splittings leave out spin–orbit coupling, and are between each band and the same band of the other spin at its k-point. A mean splitting is over a mesh of 251 k-points that is skewed to keep off the planes where symmetry allows no splitting. The largest splitting found in the top 1 eV of the filled states is 0.092 eV, between −1.01 and −0.92 eV from the valence top, at a point near k = (0.1, 0.34, 0.02). Bands are paired in order of energy, which understates a splitting where they cross. Here k is in the reciprocal axes of the conventional cell.", "Its class and wave type belong to the distorted crystal, and can be others in space group F-43c, with which the relaxation began.", "The remaining notes are on the crystal's structure and ground state.", "The crystal's relaxation began in space group F-43c with 48 atoms in the primitive cell, and didn't keep that symmetry.", "The ground state's band edges weren't searched for again with spin–orbit coupling, so its gap with that may be too wide."]}, "run_times": {"this_property": ["r²SCAN+U single point with band energies (48 atoms, 108 k-points, bands at 125 k-points, spin-polarised): 5.5 min on 16 vCPUs (AMD EPYC).", "r²SCAN+U single point, 6 runs (spin-polarised): from 1.8 min (48 atoms, 4×4×4 k-mesh) to 2.9 min (96 atoms, 32 k-points) on 16 vCPUs (AMD EPYC), summing to 13 min.", "Together these used 4.8 vCPU-hours."]}}